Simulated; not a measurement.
{"formula": "NaBS2O8", "space_group": "P2/c", "property": "point defect", "of": {"defect": "interstitial H"}, "method": {"name": "DD-RSH-CAM supercell at one k-point, with the atoms held where r²SCAN left them after a search in PBEsol, and corrected for its size", "program": "VASP 6.6.1, with our DFT code for the band gap and the permittivities, and pydefect 0.10.1 for the correction", "known_error": "Hydrogen's levels were 0.13 eV from measured ones on average in eight semiconductors, though in wide gaps it came out deep where a shallow state is also seen."}, "notes": ["Charges from +1 to −1 were calculated, in a supercell of 96 atoms whose images lie 11.0 Å apart. There, at one mean-value k-point, away from Γ, VASP relaxed eleven defect structures with PBEsol, and then, with r²SCAN, the best at each charge that the defect held. A relaxation stops, often at its first step in the second functional, once it is predicted to gain under 4 meV more in the first or 8 meV in the second, and that gain is counted. One that runs out of steps may have up to 50 meV left. The size correction (after Kumagai and Oba) uses a static permittivity of 3.4 to 5.9 by axis.", "Only its likeliest places were calculated, so a lower one may have been missed. Only the nearest neighbours are listed, so longer bonds may be left out.", "In our tests on nine oxides of Zn, Cd or main-group metals, DD-RSH-CAM's gap was always wider than the measured one, by 0.7 eV on average. So this gap may be too wide, and levels may lie nearer one edge or both than is given.", "The remaining notes are on the crystal's structure and ground state.", "The gap in r²SCAN is typically 20 to 30% too narrow, by our tests."], "caution": "Some of these results are doubtful; see the notes after them.", "structure": {"cell": {"a": 5.513, "b": 7.535, "c": 7.77, "beta": 108.78}, "sites": [["Na", "2e", 0, 0.066, 0.25], ["B", "2f", 0.5, 0.5457, 0.25], ["S", "4g", 0.3685, 0.2746, 0.0051], ["O", "4g", 0.1628, 0.1535, 0.9927], ["O", "4g", 0.3224, 0.4422, 0.1038], ["O", "4g", 0.3257, 0.3406, 0.8111], ["O", "4g", 0.3747, 0.2121, 0.4131]], "relaxed_in": "r²SCAN", "starting_structure": "a calculated one from the Materials Project"}, "values": {"host_band_gap_eV": 11.77, "stable_charges": [1, -1], "transition_levels": [{"charges": "+1/-1", "above_valence_band_eV": 7.37, "below_conduction_band_eV": 4.4}]}, "ground_state": {"method": "r²SCAN", "program": "our DFT code", "energy_above_hull_meV_per_atom": 0, "magnetic_order": "none"}, "notes_on_the_results": {"notes": ["VASP then ran DD-RSH-CAM on three of the defect's structures and on the perfect cell, with the atoms held. Those are the states that were stable in r²SCAN or might become so, and the hybrid hasn't tested any other charge. The valence-band top is the perfect cell's highest level, moved by r²SCAN's step from its k-point to the true top, and the gap of 11.8 eV is DD-RSH-CAM's by our DFT code. DD-RSH-CAM's share of exact exchange falls from 100% at short range to 45% at long range, which is the inverse of the crystal's electronic permittivity, and is half way between at 0.3 Å.", "As the Fermi level rises through the gap, the defect's charge goes from +1 to −1. (+1/−1) lies 7.37 eV above the valence-band top and 4.40 eV below the conduction-band bottom. It takes more than one electron at once (negative U), and there the charge 0 lies 0.73 eV higher.", "Counting from the valence-band top, the study from r²SCAN's energies, in HSE06's gap of 8.2 eV, has (+1/−1) at 4.72 eV. That puts (+1/−1) 3.52 eV below HSE06's conduction-band bottom.", "At a charge of +1, it has 1 O at 1.05 Å. At a charge of −1, it has 1 S at 1.37 Å.", "At a charge of −1, DD-RSH-CAM leaves a force of 1.3 eV/Å, net of any in the perfect cell, on an atom, so that state might gain up to some tenths of an eV by relaxing."]}, "run_times": {"this_property": ["Our DFT code, r²SCAN DFPT permittivity and Born charges with their ground state (24 atoms, 36 k-points, further k-points of its own for the field's response): 16 s on 16 vCPUs (AMD EPYC).", "Our DFT code, RPA@r²SCAN dielectric matrix at one q-point with its ground state (24 atoms, 2 k-points, 1,275 empty bands, 150 eV screening cutoff): 33 s on 16 vCPUs (Intel Xeon).", "Our DFT code, DD-RSH-CAM single point (24 atoms, 20 k-points): 68 s on 16 vCPUs (Intel Xeon).", "Our DFT code, r²SCAN single point (24 atoms, 36 k-points): 21 s on 4 vCPUs (Intel Xeon).", "Our DFT code, HSE06 single point (24 atoms, 20 k-points): 26 s on 16 vCPUs (AMD EPYC).", "Our DFT code, r²SCAN single point with band energies (24 atoms, 72 k-points, bands at 4 k-points): 4 s on 16 vCPUs (AMD EPYC).", "Our DFT code, r²SCAN DFPT Γ-point phonons, permittivity and Born charges with their ground state (24 atoms, 36 k-points, further k-points of its own for the field's response): 44 s on 16 vCPUs (AMD EPYC).", "pydefect, finite-size charge corrections, 14 runs: 2 to 4 s each on 4 vCPUs, summing to 44 s.", "Its runs, timed or not, include those on the perfect crystal, and the semilocal search for the defect's structures."]}}